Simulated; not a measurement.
{"material": "amorphous Al₀.₆Mg₀.₄O₁.₃ on Si", "family": "amorphous insulators on silicon, germanium and other cubic channels", "design": {"channel": "Si", "host": "Al", "guest": "Mg", "share": 0.4, "nitrogen": 0}, "what": "one periodic stack of amorphous Al₀.₆Mg₀.₄O₁.₃ and Si(001), with two interfaces", "formula": "Al36Mg24O94Si88", "method": "A stack is periodic, with two abrupt interfaces on Si(001), and has no native oxide, interlayer, hydrogen or fixed charge. The insulator has just enough extra anions to take the electrons of the faces' cut bonds. The insulator was melted and quenched between the faces by the learned potential PET-MAD, with every mass set to 25 u, under restraints that keep the channel whole, its back bonds free of anions, the anions apart and the film unpolarised. Then r²SCAN relaxed it for up to about eight steps at one k-point, with the channel's inner planes held, and lined up the two sides by the potentials at their atoms. The insulator's edges are medians over 6 cells of the glass alone, which PET-MAD quenched and r²SCAN relaxed. They are from PBE0 with 1/ε∞ of exact exchange, in one snapshot of PET-MAD's zero-point and 300 K vibrations. The channel's edges are HSE06's at r²SCAN's lattice, with the valence edge raised as spin–orbit coupling raises r²SCAN's. The code is our DFT code, but for the channel's lattice and spin–orbit shift and the glass's ε∞, which are VASP's.", "check_against_measurements": {"summary": "This method failed its check, against internal photoemission from one group on 12 channels and photoemission from seven groups on silicon. Between channels, a change in the insulator's conduction edge over the channel's valence edge was 0.68 eV off (root mean square), where 0.5 was allowed and predicting no change gives 0.70. A change of insulator was 0.69 eV off for electrons, against 0.64, and 0.87 for holes, against 0.92. Without silica, both were about twice as far off as predicting no change. Against internal photoemission, the conduction edges of insulators other than silica lay 0.5 eV too low on silicon, on average, and 0.5 eV too high on germanium. Barriers for holes were 0.7 eV too high on average, and Al₂O₃'s and HfO₂'s on silicon 0.9 to 2.3 eV too high. Nine of the alloy channels weren't compared, SiGe among them. The channel's gap, which the barrier for electrons subtracts, is unchecked, as are the density, the permittivity and the bonds.", "properties": {}}, "caveats": ["The potential feels no long-range field, and it sets where the ions near the interface end up, and so the interface's dipole. Melting eight pairs again in r²SCAN moved their mean barriers by up to 0.7 eV, and the standard errors leave that out.", "A stack has a gap if r²SCAN gives it over 0.3 eV at its one k-point. The others are averaged in, and the mean is unsound if they are the majority.", "By our own rule, a cell is partly crystallised if its cations' strongest Bragg peak is over half a perfect crystal's. Glassy ones have 0.15 to 0.4 of it, and some lie between.", "The hybrid's gaps of these glasses can miss those of real films by about 2 eV either way. Silica's is 9.9 eV against a measured 8.9 (Afanas'ev and Stesmans, 2000)."], "why_null": "On silicon, melts by this potential put the conduction edges of Al₂O₃, AlN and ZrO₂ 0.9 to 1.7 eV below those from internal photoemission, so such melts' barriers are left null where the cations are mostly Al or mostly Zr.", "against_photoemission": "This very pair wasn't compared. In the check's Al₂O₃ on Si, the insulator's conduction edge over the channel's valence edge is 1.37 eV below the median of 4 series of measurements (whose values span 0.6 eV), and the barrier for holes is 1.87 eV above the median of 6 series of measurements (whose values span 1.0 eV). This design may miss by another amount.", "this_stack": {"electron_barrier_ev": null, "hole_barrier_ev": null, "r2scan_gap_at_one_k_point_ev": 1.279}, "mean_of_all_stacks": {"electron_barrier_ev": null, "hole_barrier_ev": null, "percent_with_a_gap": 90.0}, "partly_crystallised": false, "strongest_bragg_peak_of_the_cations": 0.177, "mean_atom_of_the_channel_faces": {"bonds_to_insulator_anions": 2.062, "bonds_to_insulator_cations": 0.125, "bonds_along_the_face": 0.0, "share_with_under_four_bonds": 0.0}, "largest_force_left_ev_angstrom": 0.136, "quench_ps": 14.1, "structure_from_learned_potential": {"lattice_angstrom": [[10.88, 0.0, 0.0], [0.0, 10.88, 0.0], [0.0, 0.0, 31.166]], "sites_fractional": [["Si", 0.0228, 0.0229, 0.4411], ["Si", 0.2366, 0.2264, 0.4406], ["Si", 0.978, 0.486, 0.4338], ["Si", 0.274, 0.7597, 0.4361], ["Si", 0.4816, 0.9661, 0.4318], ["Si", 0.7786, 0.261, 0.4413], ["Si", 0.5128, 0.5111, 0.4372], ["Si", 0.7283, 0.7143, 0.4341], ["Si", 0.1281, 0.3711, 0.3964], ["Si", 0.3708, 0.1173, 0.394], ["Si", 0.1258, 0.8741, 0.397], ["Si", 0.3787, 0.6217, 0.3915], ["Si", 0.6245, 0.3628, 0.3976], ["Si", 0.8815, 0.1234, 0.395], ["Si", 0.6239, 0.8608, 0.3904], ["Si", 0.8704, 0.6187, 0.389], ["Si", 0.0013, 0.2505, 0.35], ["Si", 0.245, 0.9973, 0.3496], ["Si", 0.9997, 0.7522, 0.3505], ["Si", 0.2486, 0.4969, 0.3504], ["Si", 0.4972, 0.2463, 0.3513], ["Si", 0.7508, 0.9983, 0.351], ["Si", 0.4983, 0.7447, 0.3466], ["Si", 0.743, 0.4903, 0.349], ["Si", 0.125, 0.125, 0.3054], ["Si", 0.375, 0.375, 0.3054], ["Si", 0.125, 0.625, 0.3054], ["Si", 0.375, 0.875, 0.3054], ["Si", 0.625, 0.125, 0.3054], ["Si", 0.875, 0.375, 0.3054], ["Si", 0.625, 0.625, 0.3054], ["Si", 0.875, 0.875, 0.3054], ["Si", 0.0, 0.0, 0.2618], ["Si", 0.25, 0.25, 0.2618], ["Si", 0.0, 0.5, 0.2618], ["Si", 0.25, 0.75, 0.2618], ["Si", 0.5, 0.0, 0.2618], ["Si", 0.75, 0.25, 0.2618], ["Si", 0.5, 0.5, 0.2618], ["Si", 0.75, 0.75, 0.2618], ["Si", 0.125, 0.375, 0.2182], ["Si", 0.375, 0.125, 0.2182], ["Si", 0.125, 0.875, 0.2182], ["Si", 0.375, 0.625, 0.2182], ["Si", 0.625, 0.375, 0.2182], ["Si", 0.875, 0.125, 0.2182], ["Si", 0.625, 0.875, 0.2182], ["Si", 0.875, 0.625, 0.2182], ["Si", 0.0, 0.25, 0.1745], ["Si", 0.25, 0.0, 0.1745], ["Si", 0.0, 0.75, 0.1745], ["Si", 0.25, 0.5, 0.1745], ["Si", 0.5, 0.25, 0.1745], ["Si", 0.75, 0.0, 0.1745], ["Si", 0.5, 0.75, 0.1745], ["Si", 0.75, 0.5, 0.1745], ["Si", 0.125, 0.125, 0.1309], ["Si", 0.375, 0.375, 0.1309], ["Si", 0.125, 0.625, 0.1309], ["Si", 0.375, 0.875, 0.1309], ["Si", 0.625, 0.125, 0.1309], ["Si", 0.875, 0.375, 0.1309], ["Si", 0.625, 0.625, 0.1309], ["Si", 0.875, 0.875, 0.1309], ["Si", 0.9905, 0.0032, 0.0872], ["Si", 0.2482, 0.2555, 0.0845], ["Si", 0.0071, 0.498, 0.086], ["Si", 0.2474, 0.7556, 0.0861], ["Si", 0.5008, 0.9932, 0.0859], ["Si", 0.7469, 0.2546, 0.088], ["Si", 0.4938, 0.5068, 0.0843], ["Si", 0.7502, 0.7535, 0.0863], ["Si", 0.1302, 0.3848, 0.0356], ["Si", 0.3684, 0.116, 0.0441], ["Si", 0.1152, 0.8803, 0.044], ["Si", 0.373, 0.6427, 0.0385], ["Si", 0.6241, 0.3792, 0.0431], ["Si", 0.865, 0.1284, 0.0431], ["Si", 0.6308, 0.8748, 0.0388], ["Si", 0.8832, 0.6313, 0.0452], ["Si", 0.0015, 0.2384, 0.9996], ["Si", 0.2116, 0.0211, 0.9983], ["Si", 0.0097, 0.7454, 0.9978], ["Si", 0.2318, 0.55, 0.9903], ["Si", 0.5072, 0.2325, 0.0048], ["Si", 0.7167, 0.0365, 0.9956], ["Si", 0.5141, 0.7503, 0.9903], ["Si", 0.7871, 0.4797, 0.0066], ["O", 0.694, 0.3069, 0.9302], ["Al", 0.6265, 0.9388, 0.778], ["Mg", 0.1459, 0.8148, 0.9264], ["O", 0.6897, 0.1298, 0.5775], ["O", 0.3572, 0.1463, 0.8202], ["O", 0.0267, 0.7602, 0.5302], ["Mg", 0.7118, 0.6252, 0.9226], ["Al", 0.1202, 0.4021, 0.7746], ["O", 0.9886, 0.1108, 0.7237], ["O", 0.2568, 0.0431, 0.7484], ["O", 0.0521, 0.204, 0.5596], ["O", 0.768, 0.9123, 0.5382], ["O", 0.1163, 0.3381, 0.6341], ["Mg", 0.8907, 0.942, 0.7489], ["Mg", 0.9339, 0.4545, 0.8311], ["Al", 0.3047, 0.6123, 0.7426], ["Al", 0.5246, 0.1416, 0.5725], ["Mg", 0.8439, 0.4132, 0.5124], ["Mg", 0.9241, 0.8284, 0.6251], ["O", 0.8715, 0.8225, 0.6925], ["O", 0.4836, 0.7166, 0.868], ["O", 0.8722, 0.3566, 0.9991], ["O", 0.423, 0.512, 0.562], ["O", 0.5208, 0.9777, 0.8793], ["Al", 0.8067, 0.5327, 0.5878], ["Al", 0.8409, 0.3588, 0.9375], ["O", 0.913, 0.1238, 0.632], ["Mg", 0.8889, 0.22, 0.7577], ["Al", 0.0476, 0.0896, 0.601], ["O", 0.9314, 0.437, 0.5694], ["O", 0.4441, 0.2543, 0.7359], ["O", 0.4213, 0.1531, 0.6185], ["O", 0.1289, 0.6645, 0.9767], ["O", 0.641, 0.5155, 0.88], ["Al", 0.8953, 0.8458, 0.5106], ["O", 0.9654, 0.752, 0.7691], ["O", 0.9607, 0.382, 0.7701], ["Al", 0.1747, 0.7134, 0.6621], ["O", 0.6006, 0.6209, 0.7885], ["Mg", 0.2414, 0.1726, 0.8662], ["O", 0.3287, 0.6564, 0.7961], ["Al", 0.0863, 0.3687, 0.5759], ["Mg", 0.2035, 0.1403, 0.5279], ["O", 0.7162, 0.2409, 0.7489], ["Mg", 0.4404, 0.7945, 0.669], ["Mg", 0.1904, 0.4637, 0.6714], ["O", 0.8654, 0.3882, 0.4459], ["O", 0.4754, 0.0053, 0.5496], ["Mg", 0.596, 0.1396, 0.7182], ["O", 0.2977, 0.5228, 0.9447], ["O", 0.1326, 0.1215, 0.4591], ["O", 0.5337, 0.7757, 0.5475], ["Al", 0.1102, 0.0927, 0.76], ["O", 0.5751, 0.0211, 0.466], ["O", 0.5955, 0.2446, 0.8512], ["Al", 0.3787, 0.8744, 0.5613], ["Mg", 0.6895, 0.8082, 0.5832], ["O", 0.117, 0.1331, 0.991], ["Mg", 0.0276, 0.829, 0.8294], ["Al", 0.935, 0.6873, 0.7166], ["Mg", 0.5481, 0.609, 0.5208], ["O", 0.4431, 0.4087, 0.8914], ["Al", 0.7231, 0.3492, 0.6665], ["O", 0.8671, 0.3563, 0.6902], ["O", 0.0287, 0.9927, 0.796], ["Al", 0.8136, 0.7082, 0.787], ["Al", 0.6877, 0.5318, 0.8282], ["O", 0.4188, 0.3078, 0.9733], ["O", 0.8302, 0.6118, 0.83], ["O", 0.6877, 0.9737, 0.7249], ["O", 0.9486, 0.9832, 0.4847], ["O", 0.7082, 0.4382, 0.6205], ["O", 0.2467, 0.9574, 0.9514], ["O", 0.2621, 0.5997, 0.6358], ["O", 0.5871, 0.1145, 0.982], ["O", 0.2852, 0.7483, 0.7075], ["Al", 0.378, 0.3685, 0.527], ["O", 0.7235, 0.927, 0.6341], ["Al", 0.1288, 0.8493, 0.5678], ["O", 0.8083, 0.7581, 0.4746], ["O", 0.1068, 0.8078, 0.625], ["O", 0.4547, 0.47, 0.4834], ["O", 0.79, 0.6138, 0.7369], ["O", 0.4824, 0.8499, 0.9505], ["Al", 0.6075, 0.5996, 0.7256], ["O", 0.8066, 0.5199, 0.9556], ["O", 0.7374, 0.3952, 0.8071], ["O", 0.3769, 0.8765, 0.6188], ["Al", 0.752, 0.0933, 0.6277], ["O", 0.2682, 0.7418, 0.5583], ["O", 0.1186, 0.4789, 0.8232], ["O", 0.2629, 0.3081, 0.5686], ["O", 0.9941, 0.9514, 0.5787], ["O", 0.6708, 0.195, 0.6622], ["O", 0.1444, 0.7574, 0.8677], ["O", 0.0004, 0.5299, 0.4835], ["Mg", 0.8174, 0.0924, 0.5309], ["O", 0.1603, 0.5193, 0.5525], ["Al", 0.3512, 0.0222, 0.6427], ["O", 0.6028, 0.7355, 0.6914], ["O", 0.6158, 0.6208, 0.4545], ["Mg", 0.4524, 0.5726, 0.9145], ["Al", 0.8466, 0.8865, 0.9192], ["Mg", 0.9886, 0.2404, 0.6712], ["Al", 0.3472, 0.3228, 0.9242], ["Al", 0.2886, 0.5919, 0.5797], ["O", 0.0549, 0.6298, 0.6869], ["O", 0.4436, 0.5513, 0.7228], ["Al", 0.7107, 0.8594, 0.6856], ["O", 0.3794, 0.863, 0.4523], ["O", 0.7825, 0.9976, 0.9515], ["O", 0.7811, 0.2331, 0.4928], ["O", 0.6232, 0.4379, 0.7035], ["O", 0.232, 0.9682, 0.5498], ["Mg", 0.7932, 0.4213, 0.7451], ["O", 0.8167, 0.6899, 0.602], ["Al", 0.0443, 0.2811, 0.9002], ["O", 0.9272, 0.3863, 0.8879], ["O", 0.2115, 0.6762, 0.4727], ["O", 0.3919, 0.1664, 0.9016], ["Mg", 0.584, 0.4168, 0.5765], ["Al", 0.5967, 0.3575, 0.8915], ["Mg", 0.2113, 0.6124, 0.8437], ["O", 0.8379, 0.1488, 0.8141], ["O", 0.7177, 0.7948, 0.9045], ["Al", 0.9484, 0.0662, 0.8416], ["O", 0.5871, 0.0821, 0.7977], ["Mg", 0.4249, 0.022, 0.9371], ["O", 0.5647, 0.6384, 0.9595], ["O", 0.7044, 0.5157, 0.5412], ["O", 0.7585, 0.8563, 0.7917], ["O", 0.9655, 0.8098, 0.9511], ["Al", 0.4551, 0.3913, 0.7051], ["O", 0.4307, 0.9741, 0.6904], ["O", 0.35, 0.3631, 0.663], ["Al", 0.106, 0.6255, 0.5115], ["O", 0.5052, 0.2831, 0.5468], ["Al", 0.56, 0.8351, 0.8988], ["O", 0.1972, 0.1035, 0.6333], ["Al", 0.283, 0.2572, 0.6238], ["Al", 0.4915, 0.1175, 0.852], ["Mg", 0.3545, 0.9024, 0.7414], ["O", 0.1762, 0.2467, 0.77], ["Al", 0.4744, 0.7144, 0.8116], ["O", 0.0619, 0.1588, 0.8631], ["Al", 0.3314, 0.1816, 0.7672], ["Mg", 0.5978, 0.9223, 0.5148], ["O", 0.1979, 0.3112, 0.9053], ["O", 0.9245, 0.9314, 0.8716], ["Al", 0.6908, 0.2242, 0.8055], ["O", 0.4903, 0.8478, 0.7795], ["O", 0.9644, 0.2393, 0.9467], ["O", 0.29, 0.2704, 0.4876], ["O", 0.207, 0.4853, 0.7355]]}, "structure_after_r2scan": {"lattice_angstrom": [[10.88, 0.0, 0.0], [0.0, 10.88, 0.0], [0.0, 0.0, 31.166]], "sites_fractional": [["Si", 0.0222, 0.0257, 0.4412], ["Si", 0.2359, 0.2285, 0.4403], ["Si", 0.9786, 0.4894, 0.4337], ["Si", 0.2763, 0.7635, 0.4366], ["Si", 0.4832, 0.9687, 0.4321], ["Si", 0.7782, 0.2656, 0.4409], ["Si", 0.5132, 0.5138, 0.4369], ["Si", 0.7286, 0.7169, 0.4345], ["Si", 0.1282, 0.3737, 0.3965], ["Si", 0.3714, 0.1197, 0.3945], ["Si", 0.1263, 0.8761, 0.3976], ["Si", 0.3788, 0.6243, 0.3919], ["Si", 0.6242, 0.3654, 0.3975], ["Si", 0.8811, 0.1258, 0.3953], ["Si", 0.6242, 0.8632, 0.3907], ["Si", 0.8709, 0.622, 0.3893], ["Si", 0.002, 0.2516, 0.3499], ["Si", 0.2458, 0.9985, 0.3498], ["Si", 0.0011, 0.7539, 0.3504], ["Si", 0.2498, 0.4986, 0.3502], ["Si", 0.4975, 0.2473, 0.3511], ["Si", 0.7514, 0.999, 0.3508], ["Si", 0.4998, 0.7458, 0.3467], ["Si", 0.7444, 0.4919, 0.3491], ["Si", 0.125, 0.125, 0.3054], ["Si", 0.375, 0.375, 0.3054], ["Si", 0.125, 0.625, 0.3054], ["Si", 0.375, 0.875, 0.3054], ["Si", 0.625, 0.125, 0.3054], ["Si", 0.875, 0.375, 0.3054], ["Si", 0.625, 0.625, 0.3054], ["Si", 0.875, 0.875, 0.3054], ["Si", 0.0, 0.0, 0.2618], ["Si", 0.25, 0.25, 0.2618], ["Si", 0.0, 0.5, 0.2618], ["Si", 0.25, 0.75, 0.2618], ["Si", 0.5, 0.0, 0.2618], ["Si", 0.75, 0.25, 0.2618], ["Si", 0.5, 0.5, 0.2618], ["Si", 0.75, 0.75, 0.2618], ["Si", 0.125, 0.375, 0.2182], ["Si", 0.375, 0.125, 0.2182], ["Si", 0.125, 0.875, 0.2182], ["Si", 0.375, 0.625, 0.2182], ["Si", 0.625, 0.375, 0.2182], ["Si", 0.875, 0.125, 0.2182], ["Si", 0.625, 0.875, 0.2182], ["Si", 0.875, 0.625, 0.2182], ["Si", 0.0, 0.25, 0.1745], ["Si", 0.25, 0.0, 0.1745], ["Si", 0.0, 0.75, 0.1745], ["Si", 0.25, 0.5, 0.1745], ["Si", 0.5, 0.25, 0.1745], ["Si", 0.75, 0.0, 0.1745], ["Si", 0.5, 0.75, 0.1745], ["Si", 0.75, 0.5, 0.1745], ["Si", 0.125, 0.125, 0.1309], ["Si", 0.375, 0.375, 0.1309], ["Si", 0.125, 0.625, 0.1309], ["Si", 0.375, 0.875, 0.1309], ["Si", 0.625, 0.125, 0.1309], ["Si", 0.875, 0.375, 0.1309], ["Si", 0.625, 0.625, 0.1309], ["Si", 0.875, 0.875, 0.1309], ["Si", 0.9905, 0.0031, 0.0876], ["Si", 0.2488, 0.2545, 0.0849], ["Si", 0.0078, 0.4977, 0.0864], ["Si", 0.2481, 0.7546, 0.0867], ["Si", 0.5013, 0.9925, 0.0864], ["Si", 0.7472, 0.2548, 0.0882], ["Si", 0.4946, 0.5067, 0.0848], ["Si", 0.7501, 0.7535, 0.0871], ["Si", 0.1318, 0.3853, 0.0363], ["Si", 0.3687, 0.1131, 0.045], ["Si", 0.1153, 0.8786, 0.0451], ["Si", 0.3744, 0.6432, 0.039], ["Si", 0.6233, 0.3791, 0.0434], ["Si", 0.867, 0.1297, 0.0438], ["Si", 0.632, 0.8744, 0.0396], ["Si", 0.8822, 0.6313, 0.0463], ["Si", 0.006, 0.2383, 0.0011], ["Si", 0.2124, 0.0179, 0.9996], ["Si", 0.0101, 0.7432, 0.9995], ["Si", 0.2339, 0.5502, 0.9921], ["Si", 0.5076, 0.2303, 0.0065], ["Si", 0.7196, 0.0357, 0.9975], ["Si", 0.5163, 0.7498, 0.9916], ["Si", 0.7889, 0.478, 0.0081], ["O", 0.7009, 0.3077, 0.9317], ["Al", 0.6269, 0.939, 0.7782], ["Mg", 0.146, 0.8103, 0.9276], ["O", 0.6889, 0.1333, 0.5775], ["O", 0.3613, 0.1515, 0.8209], ["O", 0.0269, 0.7625, 0.5309], ["Mg", 0.7163, 0.6258, 0.9239], ["Al", 0.12, 0.4019, 0.7744], ["O", 0.9896, 0.1079, 0.7248], ["O", 0.2579, 0.0405, 0.7516], ["O", 0.0539, 0.207, 0.5595], ["O", 0.7683, 0.9139, 0.5389], ["O", 0.1167, 0.3401, 0.6341], ["Mg", 0.8931, 0.9406, 0.749], ["Mg", 0.9335, 0.4536, 0.8309], ["Al", 0.3055, 0.6111, 0.7427], ["Al", 0.5239, 0.1414, 0.5714], ["Mg", 0.8449, 0.4175, 0.5122], ["Mg", 0.9254, 0.8296, 0.6248], ["O", 0.871, 0.8236, 0.6929], ["O", 0.4856, 0.7153, 0.8685], ["O", 0.8722, 0.3544, 0.0006], ["O", 0.4243, 0.5122, 0.5624], ["O", 0.5199, 0.9762, 0.8801], ["Al", 0.8074, 0.5348, 0.5877], ["Al", 0.8473, 0.3616, 0.9388], ["O", 0.9131, 0.1275, 0.6321], ["Mg", 0.8902, 0.2177, 0.7586], ["Al", 0.0475, 0.093, 0.6007], ["O", 0.9321, 0.4388, 0.5694], ["O", 0.4454, 0.2547, 0.7364], ["O", 0.4211, 0.1531, 0.6175], ["O", 0.1275, 0.6611, 0.9784], ["O", 0.6455, 0.516, 0.8813], ["Al", 0.8958, 0.8486, 0.5109], ["O", 0.9659, 0.7523, 0.7691], ["O", 0.9606, 0.3805, 0.7705], ["Al", 0.1755, 0.7129, 0.6621], ["O", 0.6012, 0.6207, 0.789], ["Mg", 0.2437, 0.1735, 0.8662], ["O", 0.3293, 0.6561, 0.7964], ["Al", 0.0874, 0.371, 0.5757], ["Mg", 0.2029, 0.1418, 0.5273], ["O", 0.718, 0.2407, 0.7506], ["Mg", 0.4403, 0.7969, 0.6686], ["Mg", 0.193, 0.4639, 0.671], ["O", 0.8644, 0.3936, 0.4465], ["O", 0.4786, 0.0034, 0.549], ["Mg", 0.6003, 0.144, 0.7187], ["O", 0.3007, 0.5266, 0.9464], ["O", 0.1318, 0.1242, 0.4597], ["O", 0.5339, 0.7738, 0.548], ["Al", 0.1114, 0.0914, 0.7612], ["O", 0.5772, 0.0222, 0.4667], ["O", 0.5995, 0.2423, 0.8534], ["Al", 0.3791, 0.8752, 0.5608], ["Mg", 0.6893, 0.8101, 0.5838], ["O", 0.119, 0.1309, 0.9922], ["Mg", 0.0262, 0.8285, 0.8304], ["Al", 0.9351, 0.6877, 0.7164], ["Mg", 0.5491, 0.6089, 0.5205], ["O", 0.4501, 0.4062, 0.8945], ["Al", 0.7247, 0.3521, 0.6662], ["O", 0.8671, 0.3579, 0.6905], ["O", 0.0296, 0.9925, 0.7976], ["Al", 0.8134, 0.7082, 0.7866], ["Al", 0.6888, 0.5331, 0.829], ["O", 0.416, 0.303, 0.9751], ["O", 0.8316, 0.6126, 0.8298], ["O", 0.6853, 0.9754, 0.7252], ["O", 0.9482, 0.9858, 0.4851], ["O", 0.7086, 0.4402, 0.6202], ["O", 0.2471, 0.9528, 0.9529], ["O", 0.2645, 0.6003, 0.6359], ["O", 0.5917, 0.116, 0.984], ["O", 0.2857, 0.7467, 0.7078], ["Al", 0.3786, 0.3695, 0.5263], ["O", 0.7233, 0.9306, 0.6347], ["Al", 0.1297, 0.8514, 0.5683], ["O", 0.8056, 0.7605, 0.4758], ["O", 0.1078, 0.8086, 0.6257], ["O", 0.4552, 0.4724, 0.4833], ["O", 0.7898, 0.6139, 0.737], ["O", 0.4845, 0.8476, 0.9513], ["Al", 0.6084, 0.5997, 0.7254], ["O", 0.8123, 0.5213, 0.9573], ["O", 0.7378, 0.3955, 0.8086], ["O", 0.3791, 0.8783, 0.6182], ["Al", 0.7521, 0.0963, 0.6275], ["O", 0.2682, 0.7434, 0.559], ["O", 0.1183, 0.4788, 0.8231], ["O", 0.2641, 0.3108, 0.5686], ["O", 0.9956, 0.9532, 0.5797], ["O", 0.6727, 0.1978, 0.6626], ["O", 0.1447, 0.7568, 0.8684], ["O", 0.0036, 0.5332, 0.4834], ["Mg", 0.8105, 0.0945, 0.5293], ["O", 0.1605, 0.522, 0.553], ["Al", 0.3501, 0.0232, 0.642], ["O", 0.6026, 0.7373, 0.6919], ["O", 0.6157, 0.6231, 0.4548], ["Mg", 0.4568, 0.5709, 0.9166], ["Al", 0.848, 0.8868, 0.9208], ["Mg", 0.9886, 0.2431, 0.6715], ["Al", 0.3512, 0.3181, 0.925], ["Al", 0.29, 0.5931, 0.5795], ["O", 0.0559, 0.6308, 0.6873], ["O", 0.4448, 0.5501, 0.7237], ["Al", 0.7107, 0.8616, 0.6859], ["O", 0.3819, 0.8657, 0.4537], ["O", 0.7858, 0.9985, 0.9533], ["O", 0.7792, 0.2378, 0.4927], ["O", 0.6243, 0.4385, 0.7035], ["O", 0.2331, 0.9704, 0.5503], ["Mg", 0.7923, 0.4193, 0.7457], ["O", 0.8163, 0.6917, 0.6028], ["Al", 0.049, 0.2858, 0.9], ["O", 0.9309, 0.3903, 0.8888], ["O", 0.2152, 0.6816, 0.474], ["O", 0.392, 0.163, 0.9026], ["Mg", 0.5862, 0.4157, 0.5755], ["Al", 0.6035, 0.3569, 0.8928], ["Mg", 0.2108, 0.6126, 0.8433], ["O", 0.8402, 0.1496, 0.8159], ["O", 0.7191, 0.7955, 0.906], ["Al", 0.95, 0.0663, 0.8431], ["O", 0.5897, 0.0811, 0.7995], ["Mg", 0.4243, 0.0183, 0.938], ["O", 0.57, 0.6367, 0.9617], ["O", 0.7055, 0.5174, 0.5411], ["O", 0.7597, 0.8567, 0.7914], ["O", 0.9647, 0.8068, 0.9527], ["Al", 0.4557, 0.3911, 0.7052], ["O", 0.4249, 0.9742, 0.6902], ["O", 0.3505, 0.3612, 0.6633], ["Al", 0.1083, 0.6291, 0.5117], ["O", 0.5047, 0.2829, 0.546], ["Al", 0.5614, 0.8342, 0.8991], ["O", 0.1971, 0.1061, 0.6335], ["Al", 0.2842, 0.2584, 0.6232], ["Al", 0.4948, 0.116, 0.8522], ["Mg", 0.3544, 0.9013, 0.7415], ["O", 0.1762, 0.2462, 0.7704], ["Al", 0.4753, 0.7142, 0.8119], ["O", 0.064, 0.1601, 0.8642], ["Al", 0.3322, 0.1819, 0.7677], ["Mg", 0.5989, 0.9166, 0.5138], ["O", 0.2029, 0.3146, 0.9046], ["O", 0.9264, 0.9318, 0.8734], ["Al", 0.6931, 0.2239, 0.8072], ["O", 0.491, 0.848, 0.7801], ["O", 0.9743, 0.2466, 0.948], ["O", 0.2897, 0.2724, 0.4875], ["O", 0.2082, 0.4838, 0.7356]]}, "definitions": "The barrier for holes is the channel's valence edge less the insulator's, and that for electrons is the insulator's conduction edge less the channel's. By our own rule, the glass's valence edge passes over one filled level for every 20 anions, which in oxides usually puts it 0.2 to 0.7 eV under the highest, and with nitrogen can put it further. Its conduction edge passes over up to as many empty levels that are spread over fewer than ten atoms.", "run_times": ["r²SCAN and HSE06 on the channel's crystal in our DFT code (8 atoms): 26 s on 16 vCPUs (Intel Xeon).", "melt, quench and vibrations of the glass with PET-MAD, 6 runs (131 atoms): 1,795 to 3,274 s each on 4 vCPUs (AMD EPYC, Intel Xeon).", "r²SCAN relaxation of the glass in our DFT code, 6 runs (131 atoms): 74 to 202 s each on 16 vCPUs (AMD EPYC, Intel Xeon).", "levels of the glass in our DFT code, once with HSE06 and twice with dielectric-dependent PBE0, 6 runs (131 atoms): 227 to 406 s each on 16 vCPUs (AMD EPYC).", "melt and quench of the insulator on the channel with PET-MAD, 10 runs (242 atoms): 695 to 1,437 s each on 16 vCPUs (AMD EPYC, Intel Xeon).", "r²SCAN relaxation of the stack in our DFT code, 10 runs (242 atoms): 74 to 176 s each on 16 vCPUs (AMD EPYC)."]}